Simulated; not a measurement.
{"formula": "EuY2S4", "space_group": "Pnma", "property": "relaxed structure and formation energy", "method": {"name": "r²SCAN", "program": "dft", "known_error": "On compounds other than oxides and halides in our tests, it missed measured formation enthalpies by 0.06 eV per atom and volumes by 1.6% on average. Its competing phases and elements may have used any of our builds. Put on one zero, their energies agreed within 0.13 meV per atom in nine of ten, but about one magnetic run in fifty ended in another state."}, "notes": ["A learned potential took the relaxation's first steps, and DFT finished it. No distortion of lower symmetry was looked for, except any that an order of spins or orbitals brings, so the crystal may be unstable against one.", "The hull is built from a list of measured and predicted phases of these elements, in the same method. Most of those were relaxed by a learned potential and then loosely by DFT, which in a few left the potential's cell as it was.", "In our tests the cohesive energies of 22 transition metals missed by 0.4 eV per atom on average, and a compound carries its elements' errors in proportion.", "The states at the Fermi level are averaged over about 0.1 eV.", "A label such as Y1 counts that element's sites, in the structure's order.", "r²SCAN can make the volume of a compound of divalent Eu 5% too small.", "r²SCAN can choose the wrong magnetic order in a metal."], "caution": "Some of these results are doubtful; see the notes after them.", "values": {"formation_energy_eV_per_atom": -2.45, "energy_above_hull_meV_per_atom": 0, "cohesive_energy_eV_per_atom": 5.63, "band_gap_eV": 0.0, "states_at_fermi_level_per_eV_per_atom": 0.25, "unenhanced_sommerfeld_coefficient_mJ_per_K2_per_mol_of_atoms": 0.58, "density_g_per_cm3": 4.48, "volume_Å3_per_atom": 24.27, "magnetic_order": "ferromagnetic", "kind_of_order_is_decided_in_this_method": false, "net_moment_μB_per_formula_unit": 6.98, "dimensions_of_bonding": 3, "is_polar": false, "nearest_neighbours_Å": {"Y–S": 2.72, "Eu–S": 2.95}, "neighbours": {"Eu": "7 S at 2.95 to 3.03 Å", "Y1 and Y2": "6 S at 2.72 to 2.82 Å [YS₆ octahedron, angles 84 to 103°]", "S1": "2 Y at 2.72 Å and 3 Eu (2 at 2.95 and 1 at 2.99 Å)", "S2 and S3": "3 Y at 2.73 to 2.77 Å and 2 Eu at 2.97 to 3.03 Å", "S4": "4 Y (2 at 2.73, 1 at 2.80 and 1 at 2.82 Å)"}, "shortest_distances_of_other_pairs_Å": {"Eu–Eu": 3.94, "Y–Y": 3.94, "Eu–Y": 3.98}, "lowest_mixture_of_other_formulas": [{"formula": "Y2S3", "space_group": "Ia-3", "share_of_atoms": 0.714, "formation_energy_eV_per_atom": -2.408, "structure_is_by_analogy": true}, {"formula": "EuS", "space_group": "Fm-3m", "share_of_atoms": 0.286, "formation_energy_eV_per_atom": -2.456, "structure_is_from": "the Materials Project"}], "energy_above_that_mixture_meV_per_atom": -28}, "measured": ["Measured on EuY2S4 (Th3P4 type, I-43d): density 5 g/cm³ (pycnometer)."], "structure": {"cell": {"a": 13.093, "b": 3.935, "c": 13.191}, "sites": [["Eu", "4c", 0.1321, 0.25, 0.0842], ["Y", "4c", 0.3523, 0.25, 0.2972], ["Y", "4c", 0.3942, 0.25, 0.9158], ["S", "4c", 0.0319, 0.25, 0.8805], ["S", "4c", 0.2403, 0.25, 0.472], ["S", "4c", 0.2824, 0.25, 0.7372], ["S", "4c", 0.4657, 0.25, 0.1174]], "relaxed_in": "r²SCAN", "before_relaxation": {"source": "a guess, made by putting other elements into another crystal's structure, and relaxing or resizing it with learned potentials", "space_group": "Pnma", "cell": {"a": 13.112, "b": 3.933, "c": 13.195}, "sites": [["Eu", "4c", 0.1319, 0.25, 0.0835], ["Y", "4c", 0.3518, 0.25, 0.2969], ["Y", "4c", 0.3944, 0.25, 0.9155], ["S", "4c", 0.0318, 0.25, 0.8798], ["S", "4c", 0.2404, 0.25, 0.4719], ["S", "4c", 0.2825, 0.25, 0.7369], ["S", "4c", 0.4655, 0.25, 0.1174]]}}, "notes_on_the_results": {"notes": ["Another state ties with parallel spins, which are shown by convention.", "Through its 7 S, Eu shares faces with 2 Eu, edges with 2 Eu and 5 Y, and corners with 8 Y. Through its 6 S, Y1 shares edges with 4 Eu and 4 Y, and corners with 4 Eu and 3 Y (Y–S–Y 120 to 129°). Through its 6 S, Y2 shares edges with 1 Eu and 6 Y, and corners with 4 Eu and 3 Y (Y–S–Y 120 to 129°).", "The formation energy is relative to distorted bcc Eu (antiferromagnetic in r²SCAN), hcp Y (ferromagnetic in r²SCAN, unlike the real metal; the moments lower that metal by about 40 meV per Y atom) and orthorhombic S₈.", "The Y₂S₃ in the mixture lies 9 meV per atom below a measured form, which is in space group P2_1/m (COD 4030479).", "Another structure of this formula, one built by analogy with a form of EuDy₂S₄, in space group Pnma too, lies 3 meV per atom above the crystal, which counts as a tie, and has nearly the same volume.", "The relaxed crystal is itself among the listed phases, one built by analogy with a form of CaY₂S₄.", "The magnetic order is undecided, since the lowest states are too close to rank with confidence.", "It has no gap, as the valence and conduction bands overlap, by at least 0.13 eV. r²SCAN puts europium's filled 4f states too high, which often closes a gap, and then makes its magnetic order unreliable. In that functional the crystal's electrons nearly fill whole bands, so the real one may well be a semiconductor."]}, "run_times": {"relaxation_and_ground_state": ["The learned potential PET-OMat, first guess at the structure, which DFT may not use (28 atoms): 11 s on 4 vCPUs (AMD EPYC).", "r²SCAN single point (28 atoms, 20 k-points, spin-polarised): 32 s on 4 vCPUs (AMD EPYC).", "r²SCAN single point, 14 runs (spin-polarised): from 17 s (28 atoms, 90 k-points, light settings) to 7.2 min (56 atoms, 64 k-points) on 16 vCPUs, summing to 20 min.", "r²SCAN relaxation (28 atoms, 56 k-points, spin-polarised, 5 steps): 68 s on 16 vCPUs (Intel Xeon).", "r²SCAN single point with band energies, 2 runs (28 atoms, 128 k-points, spin-polarised): 29 s (bands at 4 k-points) and 78 s (bands at 97 k-points) on 16 vCPUs (AMD EPYC).", "Together these used 6.1 vCPU-hours."]}}